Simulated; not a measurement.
{"formula": "CoU2O6", "space_group": "P321", "property": "relaxed structure and formation energy", "method": {"name": "r²SCAN+U (U = 2.3 eV on Co and 1 eV on uranium)", "program": "dft", "known_error": "On oxides and halides of Ce and uranium in our tests, it missed measured formation enthalpies by 0.04 eV per atom on average."}, "notes": ["A learned potential took the relaxation's first steps, and DFT finished it. No distortion of lower symmetry was looked for, except any that an order of spins or orbitals brings, so the crystal may be unstable against one.", "The values with spin–orbit coupling rest on a further run, with no atom moved and the spins started along c. All the others leave it out.", "The hull is built from a list of measured and predicted phases of these elements, in the same method. Most of those were relaxed by a learned potential and then loosely by DFT, which in a few left the potential's cell as it was.", "The energies of the metals with a U, and of O₂, F₂ and Cl₂, each have a shift that is fitted to measured formation enthalpies.", "A label such as Co1 counts that element's sites, in the structure's order.", "The formation energy is relative to Co's fitted energy, uranium's fitted energy and O₂'s fitted energy.", "Our list of phases has no other structure of this formula, so none was compared.", "The moments on uranium are the spins alone, without the orbital moment, which opposes the spin and is usually as large or larger. The real moments on uranium, and their order, may be quite different, or they may vanish.", "Uranium has no stable isotope, so this crystal is radioactive.", "The formation energy isn't corrected for spin–orbit coupling.", "In our tests on oxides, the gap in r²SCAN with a U missed measured ones by 0.5 eV on average, and was about as often too wide as too narrow.", "With spin–orbit coupling a gap in r²SCAN+U is usually too narrow, so it needn't be nearer the real one than the gap without.", "r²SCAN+U can choose the wrong magnetic order, or give one to a crystal that really has none."], "caution": "Some of these results are doubtful; see the notes after them.", "structure": {"cell": {"a": 9.172, "c": 4.988}, "sites": [["Co", "1a", 0, 0, 0], ["Co", "2d", "1/3", "2/3", 0.4946], ["U", "3e", 0.354, 0, 0], ["U", "3f", 0.6882, 0, 0.5], ["O", "6g", 0.1109, 0.5673, 0.2643], ["O", "6g", 0.1007, 0.2236, 0.2238], ["O", "6g", 0.2181, 0.4441, 0.7257]], "relaxed_in": "r²SCAN+U (U = 2.3 eV on Co and 1 eV on uranium)", "before_relaxation": {"source": "a calculated one from the Materials Project", "space_group": "P321", "cell": {"a": 9.121, "c": 5.054}, "sites": [["Co", "1a", 0, 0, 0], ["Co", "2d", "1/3", "2/3", 0.4956], ["U", "3e", 0.3462, 0, 0], ["U", "3f", 0.6793, 0, 0.5], ["O", "6g", 0.1065, 0.5597, 0.2591], ["O", "6g", 0.1083, 0.2277, 0.2309], ["O", "6g", 0.2167, 0.4398, 0.7321]]}}, "values": {"formation_energy_eV_per_atom": -3.004, "energy_above_hull_meV_per_atom": 0, "band_gap_eV": 2.32, "gap_is_direct": false, "least_direct_gap_eV": 2.34, "density_g_per_cm3": 8.65, "volume_Å3_per_atom": 13.46, "magnetic_order": "ferrimagnetic", "kind_of_order_is_decided_in_this_method": true, "net_moment_μB_per_formula_unit": 1.0, "band_gap_with_spin_orbit_eV": 1.96, "dimensions_of_bonding": 3, "is_polar": false, "nearest_neighbours_Å": {"Co–O": 2.1, "U–O": 2.13}, "neighbours": {"Co1 and Co2": "6 O at 2.10 to 2.11 Å [CoO₆ octahedron, angles 82 to 94°]", "U1 and U2": "6 O at 2.13 to 2.21 Å [UO₆ octahedron, angles 79 to 102°]", "O1, O2 and O3": "1 Co at 2.10 to 2.11 Å and 2 U at 2.13 to 2.21 Å"}, "shortest_distances_of_other_pairs_Å": {"Co–U": 3.16, "U–U": 3.95}, "lowest_mixture_of_other_formulas": [{"formula": "U2O5", "space_group": "C2/c", "share_of_atoms": 0.778, "formation_energy_eV_per_atom": -3.477, "structure_is_by_analogy": true}, {"formula": "CoO", "space_group": "P6_3mc", "share_of_atoms": 0.222, "formation_energy_eV_per_atom": -1.233, "structure_is_from": "the Materials Project"}], "energy_above_that_mixture_meV_per_atom": -26}, "measured": ["The measured magnetic order is antiferromagnetic, multi-sinusoidal, with k = (0, 0, 1/6), at 10 K, by neutron diffraction (Hinatsu et al., Journal of Nuclear Materials, 2009).", "The measured Néel temperature is 32.5 K, by magnetic susceptibility and specific heat (Hinatsu et al., Journal of Nuclear Materials, 2009).", "A real order can be non-collinear, or repeat over a longer distance than any of the few arrangements that are calculated."], "notes_on_the_results": {"notes": ["Through its 6 O, each Co shares edges with 3 U, and corners with 6 U. Through its 6 O, U1 shares an edge with 1 Co, and corners with 4 Co and 6 U (U–O–U 131 to 132°). Through its 6 O, U2 shares edges with 2 Co, and corners with 2 Co and 6 U (U–O–U 131 to 132°).", "The CoO in the mixture lies 4 meV per atom below its usual form, which is in space group Fm-3m (COD 1533087).", "The relaxed crystal is itself among the listed phases, one from the Materials Project, and the Materials Project or the COD lists a sample in its space group.", "Occupations of the d and f shells' natural orbitals, out of 1 for each spin, with U = 2.3 eV on Co and 1 eV on uranium: Co1, majority 1.00, 0.99 × 4 and minority 0.98 × 2, 0.12 × 2, 0.04; Co2, majority 1.00, 0.99 × 4 and minority 0.98 × 2, 0.13 × 2, 0.04; U1, majority 0.99, 0.24, 0.23, 0.20, 0.09, 0.07 × 2 and minority 0.17 × 2, 0.14, 0.08, 0.07, 0.06, 0.00; U2, majority 1.00, 0.25, 0.21 × 2, 0.08 × 2, 0.07 and minority 0.18, 0.16, 0.15, 0.08 × 2, 0.06, 0.01. These 5f orbitals are found without spin–orbit coupling, which would mix them, so the real states are combinations of them.", "The electrons with a U may settle in several states, and this is the lowest that a search found in this cell.", "The band gap runs from the top of the valence bands at K in the minority spin to the bottom of the conduction bands at a point near k = (0.06, 0, 0.22) in the other. The least direct gap within one spin lies at a point near k = (0.25, 0.25, 0). Here k is in the reciprocal axes of the conventional cell."]}, "run_times": {"relaxation_and_ground_state": ["The learned potential PET-OMat, first guess at the structure, which DFT may not use (27 atoms): 11 s on 4 vCPUs (Intel Xeon).", "r²SCAN+U single point, 14 runs (27 atoms): from 46 s (16 k-points, spin-polarised, light settings) to 3.0 min (36 k-points, spin-polarised) on 4 vCPUs (AMD EPYC), summing to 26 min.", "r²SCAN+U single point, 23 runs: from 44 s (27 atoms, 36 k-points, spin-polarised, light settings) to 2.6 min (27 atoms, 36 k-points, light settings) on 16 vCPUs (AMD EPYC), summing to 31 min.", "r²SCAN+U search for the lowest filling of the orbitals, 2 runs (27 atoms, 9 k-points, spin-polarised, light settings): 38 s to 15 min each on 4 vCPUs (AMD EPYC).", "r²SCAN+U relaxation (27 atoms, 36 k-points, spin-polarised, 8 steps): 4.3 min on 16 vCPUs (AMD EPYC).", "r²SCAN+U single point with band energies, 4 runs (27 atoms, spin-polarised): from 66 s (36 k-points, bands at 16 k-points) to 2.7 min (128 k-points, bands at 64 k-points) on 16 vCPUs (AMD EPYC), summing to 8.1 min.", "r²SCAN+U+SOC single point with band energies, 2 runs (27 atoms, 36 k-points): 7.6 min (bands at 16 k-points) and 39 min (with a search for the band edges over many further k-points) on 16 vCPUs (AMD EPYC).", "Together these used 27 vCPU-hours."]}}